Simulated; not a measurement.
{"material": "amorphous Be₀.₉Si₀.₁O₁.₁ on GaN", "family": "amorphous insulators on GaN and silicon carbide", "design": {"channel": "GaN", "host": "Be", "guest": "Si", "share": 0.1, "nitrogen": 0}, "what": "one periodic stack of amorphous Be₀.₉Si₀.₁O₁.₁ and GaN(0001), with two interfaces", "formula": "Be66Ga120H18N120O89Si7", "method": "Quenched from the melt with the learned potential PET-MAD, and partly relaxed in r²SCAN with the channel's inner planes held. The barriers use this stack's line-up, HSE06 edges for the channel, and dielectric-dependent PBE0 edges for the vibrating glass. The channel is two mirrored halves, whose backs are capped with hydrogen and face each other across a gap.", "check_against_measurements": {"summary": "Barriers for holes were compared with 18 photoemission values from three groups, mostly of simple oxides on GaN. A change of insulator within one group's values was 0.63 eV off, against 1.03 eV for predicting no change, but among the metal oxides alone it was hardly better than predicting no change. Barriers for electrons failed the same check (1.6 eV off, no better than no change), and oxynitrides, the interface's own dipole and the other properties are unchecked.", "properties": {"barrier for holes": {"bar": "missed, with an error in a change of 0.63 eV, where 0.5 was allowed and predicting no change gives 1.03", "least_change_taken_as_resolved": "0.65 eV"}}, "failed": {"barrier for electrons": "an error in a change of 1.63 eV, against a bar of 0.50 and 1.60 for predicting no change"}}, "known_limit": "Against 12 measured cases on GaN and SiC, ten of this method's conduction edges were within about 0.8 eV, as often high as low. MgO's was about 3 eV too low, and that of an oxide of Al and Ti 1.5 eV too high. So a change in the barrier for electrons between insulators was no better than predicting none.", "caveats": ["By our own rule, a cell is partly crystallised if its cations' strongest Bragg peak is over half a perfect crystal's. Glassy ones have 0.15 to 0.4 of it, and some lie between.", "The hybrid's gaps of these glasses can miss those of real films by about 2 eV either way. Silica's is 9.9 eV against a measured 8.9 (Afanas'ev and Stesmans, 2000), and MgO's barriers on GaN are 2.3 eV for holes and 0.1 for electrons, against a measured 1.2 and 2.8 (Supardan and colleagues, 2019)."], "quench_ps": 14.7, "partly_crystallised": false, "strongest_bragg_peak_of_the_cations": 0.155, "barriers_ev": {"electrons": 2.91, "holes": 2.419}, "r2scan_gap_at_one_k_point_ev": 2.354, "largest_force_left_ev_angstrom": 0.101, "structure_from_learned_potential": {"lattice_angstrom": [[9.567, 5.524, 0.0], [-9.567, 5.524, 0.0], [0.0, 0.0, 45.581]], "sites_fractional": [["Ga", 0.0051, 0.4995, 0.6206], ["Ga", 0.1658, 0.8316, 0.6156], ["Ga", 0.9955, 0.9967, 0.6116], ["Ga", 0.1665, 0.3318, 0.6119], ["Ga", 0.3419, 0.6773, 0.6156], ["Ga", 0.3268, 0.1614, 0.6161], ["Ga", 0.497, 0.4965, 0.6143], ["Ga", 0.6711, 0.8379, 0.6129], ["Ga", 0.5094, 0.0039, 0.6165], ["Ga", 0.6608, 0.328, 0.6159], ["Ga", 0.8274, 0.6583, 0.6166], ["Ga", 0.8403, 0.1709, 0.6167], ["N", 0.1679, 0.665, 0.6031], ["N", 0.3389, 0.9993, 0.6026], ["N", 0.1645, 0.1645, 0.5994], ["N", 0.335, 0.505, 0.6016], ["N", 0.5061, 0.8402, 0.5999], ["N", 0.4948, 0.329, 0.601], ["N", 0.6643, 0.6647, 0.6016], ["N", 0.8344, 0.0061, 0.5997], ["N", 0.6722, 0.1692, 0.6019], ["N", 0.8349, 0.4945, 0.6035], ["N", 0.9943, 0.8248, 0.6005], ["N", 0.0015, 0.3369, 0.6016], ["Ga", 0.166, 0.6656, 0.5596], ["Ga", 0.3346, 1.0, 0.5593], ["Ga", 0.167, 0.1664, 0.5575], ["Ga", 0.3341, 0.5015, 0.5584], ["Ga", 0.5005, 0.8347, 0.558], ["Ga", 0.4992, 0.3322, 0.5585], ["Ga", 0.6669, 0.6664, 0.5585], ["Ga", 0.8335, 0.0017, 0.5577], ["Ga", 0.6674, 0.1667, 0.559], ["Ga", 0.8345, 0.4992, 0.5599], ["Ga", 0.999, 0.8312, 0.5583], ["Ga", 0.9992, 0.3342, 0.5589], ["N", 0.0, 0.5, 0.5445], ["N", 0.1667, 0.8333, 0.5445], ["N", 0.0, 0.0, 0.5445], ["N", 0.1667, 0.3333, 0.5445], ["N", 0.3333, 0.6667, 0.5445], ["N", 0.3333, 0.1667, 0.5445], ["N", 0.5, 0.5, 0.5445], ["N", 0.6667, 0.8333, 0.5445], ["N", 0.5, 0.0, 0.5445], ["N", 0.6667, 0.3333, 0.5445], ["N", 0.8333, 0.6667, 0.5445], ["N", 0.8333, 0.1667, 0.5445], ["Ga", 0.0, 0.5, 0.5016], ["Ga", 0.1667, 0.8333, 0.5016], ["Ga", 0.0, 0.0, 0.5016], ["Ga", 0.1667, 0.3333, 0.5016], ["Ga", 0.3333, 0.6667, 0.5016], ["Ga", 0.3333, 0.1667, 0.5016], ["Ga", 0.5, 0.5, 0.5016], ["Ga", 0.6667, 0.8333, 0.5016], ["Ga", 0.5, 0.0, 0.5016], ["Ga", 0.6667, 0.3333, 0.5016], ["Ga", 0.8333, 0.6667, 0.5016], ["Ga", 0.8333, 0.1667, 0.5016], ["N", 0.1667, 0.6667, 0.4876], ["N", 0.3333, 1.0, 0.4876], ["N", 0.1667, 0.1667, 0.4876], ["N", 0.3333, 0.5, 0.4876], ["N", 0.5, 0.8333, 0.4876], ["N", 0.5, 0.3333, 0.4876], ["N", 0.6667, 0.6667, 0.4876], ["N", 0.8333, 1.0, 0.4876], ["N", 0.6667, 0.1667, 0.4876], ["N", 0.8333, 0.5, 0.4876], ["N", 0.0, 0.8333, 0.4876], ["N", 1.0, 0.3333, 0.4876], ["Ga", 0.1667, 0.6667, 0.4446], ["Ga", 0.3333, 1.0, 0.4446], ["Ga", 0.1667, 0.1667, 0.4446], ["Ga", 0.3333, 0.5, 0.4446], ["Ga", 0.5, 0.8333, 0.4446], ["Ga", 0.5, 0.3333, 0.4446], ["Ga", 0.6667, 0.6667, 0.4446], ["Ga", 0.8333, 1.0, 0.4446], ["Ga", 0.6667, 0.1667, 0.4446], ["Ga", 0.8333, 0.5, 0.4446], ["Ga", 0.0, 0.8333, 0.4446], ["Ga", 1.0, 0.3333, 0.4446], ["N", 0.0, 0.5, 0.4306], ["N", 0.1667, 0.8333, 0.4306], ["N", 0.0, 0.0, 0.4306], ["N", 0.1667, 0.3333, 0.4306], ["N", 0.3333, 0.6667, 0.4306], ["N", 0.3333, 0.1667, 0.4306], ["N", 0.5, 0.5, 0.4306], ["N", 0.6667, 0.8333, 0.4306], ["N", 0.5, 0.0, 0.4306], ["N", 0.6667, 0.3333, 0.4306], ["N", 0.8333, 0.6667, 0.4306], ["N", 0.8333, 0.1667, 0.4306], ["Ga", 0.0, 0.5, 0.3876], ["Ga", 0.1667, 0.8333, 0.3876], ["Ga", 0.0, 0.0, 0.3876], ["Ga", 0.1667, 0.3333, 0.3876], ["Ga", 0.3333, 0.6667, 0.3876], ["Ga", 0.3333, 0.1667, 0.3876], ["Ga", 0.5, 0.5, 0.3876], ["Ga", 0.6667, 0.8333, 0.3876], ["Ga", 0.5, 0.0, 0.3876], ["Ga", 0.6667, 0.3333, 0.3876], ["Ga", 0.8333, 0.6667, 0.3876], ["Ga", 0.8333, 0.1667, 0.3876], ["N", 0.1667, 0.6667, 0.3736], ["N", 0.3333, 1.0, 0.3736], ["N", 0.1667, 0.1667, 0.3736], ["N", 0.3333, 0.5, 0.3736], ["N", 0.5, 0.8333, 0.3736], ["N", 0.5, 0.3333, 0.3736], ["N", 0.6667, 0.6667, 0.3736], ["N", 0.8333, 1.0, 0.3736], ["N", 0.6667, 0.1667, 0.3736], ["N", 0.8333, 0.5, 0.3736], ["N", 0.0, 0.8333, 0.3736], ["N", 1.0, 0.3333, 0.3736], ["H", 0.3333, 1.0, 0.3512], ["H", 0.1667, 0.1667, 0.3512], ["H", 0.3333, 0.5, 0.3512], ["H", 0.5, 0.8333, 0.3512], ["H", 0.6667, 0.6667, 0.3512], ["H", 0.6667, 0.1667, 0.3512], ["H", 0.8333, 0.5, 0.3512], ["H", 0.0, 0.8333, 0.3512], ["H", 1.0, 0.3333, 0.3512], ["Ga", 0.0047, 0.5055, 0.9997], ["Ga", 0.1697, 0.8355, 0.0019], ["Ga", 0.0063, 0.002, 0.0015], ["Ga", 0.1602, 0.3323, 0.002], ["Ga", 0.3358, 0.6758, 0.9978], ["Ga", 0.3383, 0.1736, 0.0022], ["Ga", 0.5018, 0.4999, 0.0001], ["Ga", 0.6695, 0.838, 0.9985], ["Ga", 0.5026, 0.001, 0.0003], ["Ga", 0.6622, 0.3287, 0.0005], ["Ga", 0.8312, 0.6667, 0.9997], ["Ga", 0.8321, 0.1702, 0.0021], ["N", 0.1696, 0.6697, 0.0151], ["N", 0.3358, 0.0043, 0.0139], ["N", 0.1686, 0.169, 0.0157], ["N", 0.3322, 0.503, 0.0114], ["N", 0.5025, 0.8343, 0.0142], ["N", 0.5018, 0.3372, 0.016], ["N", 0.6664, 0.6702, 0.0138], ["N", 0.8397, 0.0038, 0.0138], ["N", 0.6658, 0.166, 0.0158], ["N", 0.8328, 0.4994, 0.0125], ["N", 0.9988, 0.8322, 0.0141], ["N", 0.9981, 0.3379, 0.015], ["Ga", 0.1675, 0.6666, 0.0571], ["Ga", 0.3343, 0.0007, 0.057], ["Ga", 0.1669, 0.1667, 0.0578], ["Ga", 0.3339, 0.5014, 0.056], ["Ga", 0.5004, 0.8331, 0.0566], ["Ga", 0.5007, 0.3342, 0.0578], ["Ga", 0.6667, 0.6676, 0.0565], ["Ga", 0.8337, 0.9999, 0.0568], ["Ga", 0.6661, 0.1665, 0.0576], ["Ga", 0.8333, 0.4997, 0.0562], ["Ga", 0.9995, 0.8328, 0.0571], ["Ga", 0.9995, 0.3342, 0.0574], ["N", 0.0, 0.5, 0.071], ["N", 0.1667, 0.8333, 0.071], ["N", 0.0, 0.0, 0.071], ["N", 0.1667, 0.3333, 0.071], ["N", 0.3333, 0.6667, 0.071], ["N", 0.3333, 0.1667, 0.071], ["N", 0.5, 0.5, 0.071], ["N", 0.6667, 0.8333, 0.071], ["N", 0.5, 0.0, 0.071], ["N", 0.6667, 0.3333, 0.071], ["N", 0.8333, 0.6667, 0.071], ["N", 0.8333, 0.1667, 0.071], ["Ga", 0.0, 0.5, 0.114], ["Ga", 0.1667, 0.8333, 0.114], ["Ga", 0.0, 0.0, 0.114], ["Ga", 0.1667, 0.3333, 0.114], ["Ga", 0.3333, 0.6667, 0.114], ["Ga", 0.3333, 0.1667, 0.114], ["Ga", 0.5, 0.5, 0.114], ["Ga", 0.6667, 0.8333, 0.114], ["Ga", 0.5, 0.0, 0.114], ["Ga", 0.6667, 0.3333, 0.114], ["Ga", 0.8333, 0.6667, 0.114], ["Ga", 0.8333, 0.1667, 0.114], ["N", 0.1667, 0.6667, 0.128], ["N", 0.3333, 1.0, 0.128], ["N", 0.1667, 0.1667, 0.128], ["N", 0.3333, 0.5, 0.128], ["N", 0.5, 0.8333, 0.128], ["N", 0.5, 0.3333, 0.128], ["N", 0.6667, 0.6667, 0.128], ["N", 0.8333, 1.0, 0.128], ["N", 0.6667, 0.1667, 0.128], ["N", 0.8333, 0.5, 0.128], ["N", 0.0, 0.8333, 0.128], ["N", 1.0, 0.3333, 0.128], ["Ga", 0.1667, 0.6667, 0.1709], ["Ga", 0.3333, 1.0, 0.1709], ["Ga", 0.1667, 0.1667, 0.1709], ["Ga", 0.3333, 0.5, 0.1709], ["Ga", 0.5, 0.8333, 0.1709], ["Ga", 0.5, 0.3333, 0.1709], ["Ga", 0.6667, 0.6667, 0.1709], ["Ga", 0.8333, 1.0, 0.1709], ["Ga", 0.6667, 0.1667, 0.1709], ["Ga", 0.8333, 0.5, 0.1709], ["Ga", 0.0, 0.8333, 0.1709], ["Ga", 1.0, 0.3333, 0.1709], ["N", 0.0, 0.5, 0.185], ["N", 0.1667, 0.8333, 0.185], ["N", 0.0, 0.0, 0.185], ["N", 0.1667, 0.3333, 0.185], ["N", 0.3333, 0.6667, 0.185], ["N", 0.3333, 0.1667, 0.185], ["N", 0.5, 0.5, 0.185], ["N", 0.6667, 0.8333, 0.185], ["N", 0.5, 0.0, 0.185], ["N", 0.6667, 0.3333, 0.185], ["N", 0.8333, 0.6667, 0.185], ["N", 0.8333, 0.1667, 0.185], ["Ga", 0.0, 0.5, 0.2279], ["Ga", 0.1667, 0.8333, 0.2279], ["Ga", 0.0, 0.0, 0.2279], ["Ga", 0.1667, 0.3333, 0.2279], ["Ga", 0.3333, 0.6667, 0.2279], ["Ga", 0.3333, 0.1667, 0.2279], ["Ga", 0.5, 0.5, 0.2279], ["Ga", 0.6667, 0.8333, 0.2279], ["Ga", 0.5, 0.0, 0.2279], ["Ga", 0.6667, 0.3333, 0.2279], ["Ga", 0.8333, 0.6667, 0.2279], ["Ga", 0.8333, 0.1667, 0.2279], ["N", 0.1667, 0.6667, 0.242], ["N", 0.3333, 1.0, 0.242], ["N", 0.1667, 0.1667, 0.242], ["N", 0.3333, 0.5, 0.242], ["N", 0.5, 0.8333, 0.242], ["N", 0.5, 0.3333, 0.242], ["N", 0.6667, 0.6667, 0.242], ["N", 0.8333, 1.0, 0.242], ["N", 0.6667, 0.1667, 0.242], ["N", 0.8333, 0.5, 0.242], ["N", 0.0, 0.8333, 0.242], ["N", 1.0, 0.3333, 0.242], ["H", 0.3333, 1.0, 0.2643], ["H", 0.1667, 0.1667, 0.2643], ["H", 0.3333, 0.5, 0.2643], ["H", 0.5, 0.8333, 0.2643], ["H", 0.6667, 0.6667, 0.2643], ["H", 0.6667, 0.1667, 0.2643], ["H", 0.8333, 0.5, 0.2643], ["H", 0.0, 0.8333, 0.2643], ["H", 1.0, 0.3333, 0.2643], ["Be", 0.9996, 0.4048, 0.7269], ["O", 0.8063, 0.9572, 0.8311], ["Be", 0.9777, 0.8769, 0.7127], ["Be", 0.1708, 0.692, 0.7869], ["O", 0.2074, 0.8939, 0.8807], ["Be", 0.8488, 0.7064, 0.9269], ["Be", 0.6726, 0.7733, 0.7112], ["O", 0.2081, 0.7663, 0.8165], ["Be", 0.9617, 0.9569, 0.8176], ["Be", 0.1868, 0.25, 0.8157], ["O", 0.9892, 0.3501, 0.9166], ["Be", 0.4435, 0.8621, 0.9421], ["Be", 0.658, 0.5953, 0.946], ["O", 0.6933, 0.8696, 0.653], ["Be", 0.0789, 0.882, 0.9465], ["O", 0.6115, 0.1772, 0.8173], ["O", 0.0563, 0.1146, 0.8253], ["O", 0.4689, 0.0826, 0.8688], ["O", 0.2393, 0.5953, 0.7838], ["O", 0.4059, 0.7449, 0.6529], ["Be", 0.2752, 0.1256, 0.688], ["O", 0.5958, 0.6213, 0.7339], ["O", 0.1685, 0.338, 0.6528], ["O", 0.2849, 0.4288, 0.8612], ["Be", 0.8282, 0.8833, 0.666], ["O", 0.5377, 0.7888, 0.6979], ["Be", 0.3183, 0.7418, 0.8335], ["O", 0.028, 0.0065, 0.8838], ["Be", 0.328, 0.219, 0.7521], ["Be", 0.1576, 0.8728, 0.8172], ["O", 0.8197, 0.7981, 0.6955], ["O", 0.1154, 0.9733, 0.6957], ["O", 0.3311, 0.2197, 0.9624], ["O", 0.8126, 0.1667, 0.9618], ["Be", 0.2152, 0.4946, 0.7138], ["O", 0.6367, 0.1541, 0.9129], ["O", 0.5333, 0.3364, 0.9146], ["O", 0.1765, 0.175, 0.745], ["O", 0.8649, 0.2031, 0.6581], ["O", 0.1516, 0.3261, 0.7926], ["Be", 0.1802, 0.4458, 0.7684], ["Be", 0.023, 0.3354, 0.6708], ["Be", 0.6381, 0.1289, 0.7867], ["Be", 0.5753, 0.089, 0.8449], ["O", 0.3735, 0.154, 0.776], ["O", 0.8964, 0.0751, 0.9264], ["Be", 0.7217, 0.1483, 0.6723], ["Be", 0.8361, 0.661, 0.6846], ["Be", 0.4368, 0.5332, 0.8715], ["Be", 0.5364, 0.2825, 0.7708], ["O", 0.9144, 0.156, 0.8718], ["Be", 0.9788, 0.3114, 0.884], ["Be", 0.4091, 0.6787, 0.6813], ["Be", 0.3614, 0.331, 0.8565], ["O", 0.3443, 0.2907, 0.8204], ["Be", 0.5032, 0.3294, 0.9477], ["O", 0.3273, 0.5274, 0.689], ["O", 0.286, 0.2779, 0.6974], ["O", 0.5146, 0.4544, 0.8645], ["O", 0.7528, 0.8869, 0.887], ["Be", 0.5923, 0.4826, 0.7264], ["O", 0.0271, 0.8712, 0.8034], ["Be", 0.1758, 0.6945, 0.9498], ["O", 0.188, 0.2212, 0.9162], ["Be", 0.543, 0.8618, 0.7303], ["O", 0.2945, 0.1743, 0.8716], ["O", 0.572, 0.0303, 0.6583], ["Be", 0.0391, 0.4973, 0.9281], ["Be", 0.6379, 0.2893, 0.9035], ["Be", 0.3765, 0.9674, 0.7126], ["O", 0.9809, 0.6864, 0.6953], ["Be", 0.5345, 0.1648, 0.6775], ["Be", 0.9289, 0.3719, 0.8334], ["O", 0.6998, 0.6422, 0.9127], ["O", 0.1451, 0.8515, 0.6538], ["O", 0.6298, 0.2162, 0.7599], ["O", 0.4657, 0.448, 0.6555], ["Si", 0.0767, 0.7452, 0.8931], ["Be", 0.1655, 0.1357, 0.8898], ["O", 0.605, 0.2747, 0.9627], ["O", 0.4024, 0.1057, 0.6972], ["O", 0.9323, 0.0913, 0.7684], ["Si", 0.4113, 0.6655, 0.7876], ["Be", 0.7724, 0.0151, 0.949], ["O", 0.5157, 0.0011, 0.9601], ["O", 0.4546, 0.8711, 0.9082], ["Be", 0.8473, 0.506, 0.8615], ["O", 0.9868, 0.8957, 0.7465], ["O", 0.5947, 0.391, 0.7984], ["Be", 0.6063, 0.4486, 0.8901], ["O", 0.4995, 0.6727, 0.8874], ["Be", 0.0281, 0.8228, 0.7701], ["Be", 0.4347, 0.4939, 0.7514], ["Be", 0.6151, 0.1505, 0.9467], ["Be", 0.7403, 0.3652, 0.705], ["O", 0.4718, 0.367, 0.7462], ["O", 0.5024, 0.976, 0.729], ["O", 0.7599, 0.5954, 0.6548], ["O", 0.4554, 0.7609, 0.8167], ["O", 0.0049, 0.366, 0.7609], ["O", 0.037, 0.4194, 0.8587], ["Be", 0.6818, 0.3428, 0.8169], ["O", 0.6046, 0.3003, 0.6554], ["Be", 0.6489, 0.735, 0.8981], ["O", 0.8884, 0.4253, 0.7116], ["Be", 0.5593, 0.8717, 0.6655], ["Be", 0.0003, 0.5493, 0.6922], ["O", 0.6708, 0.4608, 0.7015], ["Be", 0.2007, 0.5065, 0.861], ["O", 0.8104, 0.6673, 0.9593], ["Be", 0.6341, 0.7509, 0.7569], ["O", 0.9074, 0.2386, 0.8148], ["Be", 0.6257, 0.4485, 0.667], ["Si", 0.3095, 0.0393, 0.8638], ["O", 0.0739, 0.0127, 0.9599], ["O", 0.0998, 0.2629, 0.9637], ["Be", 0.6028, 0.1316, 0.7312], ["Be", 0.1139, 0.9778, 0.6608], ["O", 0.6867, 0.8663, 0.959], ["Be", 0.6869, 0.9054, 0.8054], ["O", 0.6181, 0.9957, 0.8609], ["O", 0.967, 0.6539, 0.8689], ["Si", 0.9842, 0.244, 0.7837], ["O", 0.2412, 0.8324, 0.7104], ["O", 0.0525, 0.5363, 0.9607], ["Be", 0.5481, 0.0191, 0.8924], ["O", 0.0009, 0.7998, 0.918], ["O", 0.8295, 0.4286, 0.8311], ["O", 0.102, 0.7345, 0.763], ["Si", 0.1771, 0.1812, 0.9494], ["O", 0.7317, 0.4186, 0.8836], ["Be", 0.7673, 0.9671, 0.765], ["O", 0.2767, 0.0202, 0.8284], ["O", 0.132, 0.571, 0.7201], ["Be", 0.1315, 0.8255, 0.6876], ["Be", 0.4788, 0.4252, 0.8049], ["Si", 0.9032, 0.0285, 0.8934], ["O", 0.2562, 0.1249, 0.6532], ["O", 0.721, 0.8188, 0.7844], ["O", 0.6687, 0.2016, 0.6998], ["Si", 0.3127, 0.39, 0.6719], ["O", 0.2869, 0.6719, 0.8637], ["O", 0.0253, 0.4836, 0.6611], ["O", 0.4787, 0.7446, 0.7574], ["O", 0.7071, 0.8942, 0.7347], ["Be", 0.1859, 0.2878, 0.7223], ["Be", 0.924, 0.1257, 0.8366], ["Be", 0.4085, 0.7439, 0.8873], ["O", 0.1581, 0.8226, 0.9615], ["Be", 0.0373, 0.0505, 0.7531], ["Be", 0.3435, 0.1528, 0.808], ["O", 0.3309, 0.7242, 0.9586], ["O", 0.9685, 0.9621, 0.6509], ["O", 0.6802, 0.0176, 0.7852], ["O", 0.2752, 0.4473, 0.7416], ["Be", 0.7101, 0.935, 0.8582], ["O", 0.1237, 0.6537, 0.9142], ["Be", 0.1522, 0.7133, 0.7314], ["O", 0.5305, 0.4828, 0.9608], ["O", 0.0744, 0.3322, 0.7061], ["O", 0.4473, 0.5352, 0.7877], ["Be", 0.9543, 0.2331, 0.941]]}, "structure_after_r2scan": {"lattice_angstrom": [[9.567, 5.524, 0.0], [-9.567, 5.524, 0.0], [0.0, 0.0, 45.581]], "sites_fractional": [["Ga", 0.0045, 0.4984, 0.6204], ["Ga", 0.1652, 0.8312, 0.6155], ["Ga", 0.9946, 0.9957, 0.6116], ["Ga", 0.1663, 0.3312, 0.612], ["Ga", 0.3412, 0.6765, 0.6155], ["Ga", 0.3259, 0.1606, 0.6162], ["Ga", 0.4966, 0.4957, 0.6142], ["Ga", 0.6703, 0.8368, 0.6129], ["Ga", 0.5088, 0.0031, 0.6165], ["Ga", 0.6601, 0.327, 0.616], ["Ga", 0.827, 0.657, 0.6164], ["Ga", 0.8399, 0.1705, 0.6167], ["N", 0.1674, 0.6645, 0.6032], ["N", 0.3385, 0.999, 0.6026], ["N", 0.1636, 0.1636, 0.5996], ["N", 0.3348, 0.5043, 0.6017], ["N", 0.5057, 0.8396, 0.5999], ["N", 0.4943, 0.3284, 0.6011], ["N", 0.6639, 0.664, 0.6016], ["N", 0.8336, 0.0054, 0.5998], ["N", 0.6717, 0.1685, 0.602], ["N", 0.8341, 0.4931, 0.6035], ["N", 0.9938, 0.8244, 0.6006], ["N", 0.0016, 0.3361, 0.6016], ["Ga", 0.1659, 0.6655, 0.5597], ["Ga", 0.3347, 0.0, 0.5594], ["Ga", 0.1669, 0.1663, 0.5576], ["Ga", 0.3342, 0.5015, 0.5585], ["Ga", 0.5006, 0.8348, 0.558], ["Ga", 0.4991, 0.3321, 0.5586], ["Ga", 0.6669, 0.6663, 0.5586], ["Ga", 0.8335, 0.0018, 0.5578], ["Ga", 0.6674, 0.1667, 0.5591], ["Ga", 0.8344, 0.4991, 0.5599], ["Ga", 0.9989, 0.8311, 0.5584], ["Ga", 0.9991, 0.3341, 0.5589], ["N", 0.0, 0.5, 0.5445], ["N", 0.1667, 0.8333, 0.5445], ["N", 0.0, 0.0, 0.5445], ["N", 0.1667, 0.3333, 0.5445], ["N", 0.3333, 0.6667, 0.5445], ["N", 0.3333, 0.1667, 0.5445], ["N", 0.5, 0.5, 0.5445], ["N", 0.6667, 0.8333, 0.5445], ["N", 0.5, 0.0, 0.5445], ["N", 0.6667, 0.3333, 0.5445], ["N", 0.8333, 0.6667, 0.5445], ["N", 0.8333, 0.1667, 0.5445], ["Ga", 0.0, 0.5, 0.5016], ["Ga", 0.1667, 0.8333, 0.5016], ["Ga", 0.0, 0.0, 0.5016], ["Ga", 0.1667, 0.3333, 0.5016], ["Ga", 0.3333, 0.6667, 0.5016], ["Ga", 0.3333, 0.1667, 0.5016], ["Ga", 0.5, 0.5, 0.5016], ["Ga", 0.6667, 0.8333, 0.5016], ["Ga", 0.5, 0.0, 0.5016], ["Ga", 0.6667, 0.3333, 0.5016], ["Ga", 0.8333, 0.6667, 0.5016], ["Ga", 0.8333, 0.1667, 0.5016], ["N", 0.1667, 0.6667, 0.4876], ["N", 0.3333, 1.0, 0.4876], ["N", 0.1667, 0.1667, 0.4876], ["N", 0.3333, 0.5, 0.4876], ["N", 0.5, 0.8333, 0.4876], ["N", 0.5, 0.3333, 0.4876], ["N", 0.6667, 0.6667, 0.4876], ["N", 0.8333, 1.0, 0.4876], ["N", 0.6667, 0.1667, 0.4876], ["N", 0.8333, 0.5, 0.4876], ["N", 0.0, 0.8333, 0.4876], ["N", 1.0, 0.3333, 0.4876], ["Ga", 0.1667, 0.6667, 0.4446], ["Ga", 0.3333, 1.0, 0.4446], ["Ga", 0.1667, 0.1667, 0.4446], ["Ga", 0.3333, 0.5, 0.4446], ["Ga", 0.5, 0.8333, 0.4446], ["Ga", 0.5, 0.3333, 0.4446], ["Ga", 0.6667, 0.6667, 0.4446], ["Ga", 0.8333, 1.0, 0.4446], ["Ga", 0.6667, 0.1667, 0.4446], ["Ga", 0.8333, 0.5, 0.4446], ["Ga", 0.0, 0.8333, 0.4446], ["Ga", 1.0, 0.3333, 0.4446], ["N", 0.0, 0.5, 0.4306], ["N", 0.1667, 0.8333, 0.4306], ["N", 0.0, 0.0, 0.4306], ["N", 0.1667, 0.3333, 0.4306], ["N", 0.3333, 0.6667, 0.4306], ["N", 0.3333, 0.1667, 0.4306], ["N", 0.5, 0.5, 0.4306], ["N", 0.6667, 0.8333, 0.4306], ["N", 0.5, 0.0, 0.4306], ["N", 0.6667, 0.3333, 0.4306], ["N", 0.8333, 0.6667, 0.4306], ["N", 0.8333, 0.1667, 0.4306], ["Ga", 0.0, 0.5, 0.3876], ["Ga", 0.1667, 0.8333, 0.3876], ["Ga", 0.0, 0.0, 0.3876], ["Ga", 0.1667, 0.3333, 0.3876], ["Ga", 0.3333, 0.6667, 0.3876], ["Ga", 0.3333, 0.1667, 0.3876], ["Ga", 0.5, 0.5, 0.3876], ["Ga", 0.6667, 0.8333, 0.3876], ["Ga", 0.5, 0.0, 0.3876], ["Ga", 0.6667, 0.3333, 0.3876], ["Ga", 0.8333, 0.6667, 0.3876], ["Ga", 0.8333, 0.1667, 0.3876], ["N", 0.1667, 0.6667, 0.3736], ["N", 0.3333, 1.0, 0.3736], ["N", 0.1667, 0.1667, 0.3736], ["N", 0.3333, 0.5, 0.3736], ["N", 0.5, 0.8333, 0.3736], ["N", 0.5, 0.3333, 0.3736], ["N", 0.6667, 0.6667, 0.3736], ["N", 0.8333, 1.0, 0.3736], ["N", 0.6667, 0.1667, 0.3736], ["N", 0.8333, 0.5, 0.3736], ["N", 0.0, 0.8333, 0.3736], ["N", 1.0, 0.3333, 0.3736], ["H", 0.3333, 1.0, 0.3512], ["H", 0.1667, 0.1667, 0.3512], ["H", 0.3333, 0.5, 0.3512], ["H", 0.5, 0.8333, 0.3512], ["H", 0.6667, 0.6667, 0.3512], ["H", 0.6667, 0.1667, 0.3512], ["H", 0.8333, 0.5, 0.3512], ["H", 0.0, 0.8333, 0.3512], ["H", 1.0, 0.3333, 0.3512], ["Ga", 0.0033, 0.504, 0.9995], ["Ga", 0.1684, 0.8338, 0.0015], ["Ga", 0.0056, 0.0005, 0.0013], ["Ga", 0.1589, 0.3305, 0.0017], ["Ga", 0.3342, 0.6744, 0.9976], ["Ga", 0.3368, 0.172, 0.002], ["Ga", 0.5004, 0.498, 0.9998], ["Ga", 0.668, 0.8362, 0.9983], ["Ga", 0.5009, 0.9994, 1.0], ["Ga", 0.6607, 0.3266, 0.0002], ["Ga", 0.8296, 0.6646, 0.9995], ["Ga", 0.8312, 0.1686, 0.0019], ["N", 0.1685, 0.6684, 0.015], ["N", 0.3344, 0.0029, 0.0137], ["N", 0.1675, 0.1677, 0.0156], ["N", 0.3309, 0.5015, 0.0112], ["N", 0.5012, 0.8332, 0.014], ["N", 0.5007, 0.3355, 0.0158], ["N", 0.6651, 0.6684, 0.0136], ["N", 0.8388, 0.0022, 0.0135], ["N", 0.6645, 0.1642, 0.0155], ["N", 0.8312, 0.4976, 0.0124], ["N", 0.9977, 0.8305, 0.0139], ["N", 0.9972, 0.3364, 0.0148], ["Ga", 0.1674, 0.6666, 0.057], ["Ga", 0.3343, 0.0007, 0.0569], ["Ga", 0.1668, 0.1667, 0.0578], ["Ga", 0.3337, 0.5014, 0.0558], ["Ga", 0.5002, 0.8331, 0.0564], ["Ga", 0.5006, 0.334, 0.0576], ["Ga", 0.6666, 0.6675, 0.0564], ["Ga", 0.8337, 0.9998, 0.0566], ["Ga", 0.6659, 0.1663, 0.0574], ["Ga", 0.8332, 0.4996, 0.0561], ["Ga", 0.9993, 0.8327, 0.0569], ["Ga", 0.9994, 0.3341, 0.0573], ["N", 0.0, 0.5, 0.071], ["N", 0.1667, 0.8333, 0.071], ["N", 0.0, 0.0, 0.071], ["N", 0.1667, 0.3333, 0.071], ["N", 0.3333, 0.6667, 0.071], ["N", 0.3333, 0.1667, 0.071], ["N", 0.5, 0.5, 0.071], ["N", 0.6667, 0.8333, 0.071], ["N", 0.5, 0.0, 0.071], ["N", 0.6667, 0.3333, 0.071], ["N", 0.8333, 0.6667, 0.071], ["N", 0.8333, 0.1667, 0.071], ["Ga", 0.0, 0.5, 0.114], ["Ga", 0.1667, 0.8333, 0.114], ["Ga", 0.0, 0.0, 0.114], ["Ga", 0.1667, 0.3333, 0.114], ["Ga", 0.3333, 0.6667, 0.114], ["Ga", 0.3333, 0.1667, 0.114], ["Ga", 0.5, 0.5, 0.114], ["Ga", 0.6667, 0.8333, 0.114], ["Ga", 0.5, 0.0, 0.114], ["Ga", 0.6667, 0.3333, 0.114], ["Ga", 0.8333, 0.6667, 0.114], ["Ga", 0.8333, 0.1667, 0.114], ["N", 0.1667, 0.6667, 0.128], ["N", 0.3333, 1.0, 0.128], ["N", 0.1667, 0.1667, 0.128], ["N", 0.3333, 0.5, 0.128], ["N", 0.5, 0.8333, 0.128], ["N", 0.5, 0.3333, 0.128], ["N", 0.6667, 0.6667, 0.128], ["N", 0.8333, 1.0, 0.128], ["N", 0.6667, 0.1667, 0.128], ["N", 0.8333, 0.5, 0.128], ["N", 0.0, 0.8333, 0.128], ["N", 1.0, 0.3333, 0.128], ["Ga", 0.1667, 0.6667, 0.1709], ["Ga", 0.3333, 1.0, 0.1709], ["Ga", 0.1667, 0.1667, 0.1709], ["Ga", 0.3333, 0.5, 0.1709], ["Ga", 0.5, 0.8333, 0.1709], ["Ga", 0.5, 0.3333, 0.1709], ["Ga", 0.6667, 0.6667, 0.1709], ["Ga", 0.8333, 1.0, 0.1709], ["Ga", 0.6667, 0.1667, 0.1709], ["Ga", 0.8333, 0.5, 0.1709], ["Ga", 0.0, 0.8333, 0.1709], ["Ga", 1.0, 0.3333, 0.1709], ["N", 0.0, 0.5, 0.185], ["N", 0.1667, 0.8333, 0.185], ["N", 0.0, 0.0, 0.185], ["N", 0.1667, 0.3333, 0.185], ["N", 0.3333, 0.6667, 0.185], ["N", 0.3333, 0.1667, 0.185], ["N", 0.5, 0.5, 0.185], ["N", 0.6667, 0.8333, 0.185], ["N", 0.5, 0.0, 0.185], ["N", 0.6667, 0.3333, 0.185], ["N", 0.8333, 0.6667, 0.185], ["N", 0.8333, 0.1667, 0.185], ["Ga", 0.0, 0.5, 0.2279], ["Ga", 0.1667, 0.8333, 0.2279], ["Ga", 0.0, 0.0, 0.2279], ["Ga", 0.1667, 0.3333, 0.2279], ["Ga", 0.3333, 0.6667, 0.2279], ["Ga", 0.3333, 0.1667, 0.2279], ["Ga", 0.5, 0.5, 0.2279], ["Ga", 0.6667, 0.8333, 0.2279], ["Ga", 0.5, 0.0, 0.2279], ["Ga", 0.6667, 0.3333, 0.2279], ["Ga", 0.8333, 0.6667, 0.2279], ["Ga", 0.8333, 0.1667, 0.2279], ["N", 0.1667, 0.6667, 0.242], ["N", 0.3333, 1.0, 0.242], ["N", 0.1667, 0.1667, 0.242], ["N", 0.3333, 0.5, 0.242], ["N", 0.5, 0.8333, 0.242], ["N", 0.5, 0.3333, 0.242], ["N", 0.6667, 0.6667, 0.242], ["N", 0.8333, 1.0, 0.242], ["N", 0.6667, 0.1667, 0.242], ["N", 0.8333, 0.5, 0.242], ["N", 0.0, 0.8333, 0.242], ["N", 1.0, 0.3333, 0.242], ["H", 0.3333, 1.0, 0.2643], ["H", 0.1667, 0.1667, 0.2643], ["H", 0.3333, 0.5, 0.2643], ["H", 0.5, 0.8333, 0.2643], ["H", 0.6667, 0.6667, 0.2643], ["H", 0.6667, 0.1667, 0.2643], ["H", 0.8333, 0.5, 0.2643], ["H", 0.0, 0.8333, 0.2643], ["H", 1.0, 0.3333, 0.2643], ["Be", 0.9987, 0.4025, 0.727], ["O", 0.8055, 0.9541, 0.831], ["Be", 0.976, 0.8742, 0.7127], ["Be", 0.1683, 0.6883, 0.787], ["O", 0.2053, 0.8914, 0.8806], ["Be", 0.8463, 0.7017, 0.9267], ["Be", 0.6712, 0.7718, 0.7112], ["O", 0.2069, 0.7637, 0.8165], ["Be", 0.9623, 0.955, 0.8179], ["Be", 0.1872, 0.2486, 0.8159], ["O", 0.9887, 0.3471, 0.9165], ["Be", 0.4403, 0.8594, 0.9419], ["Be", 0.6558, 0.5921, 0.9458], ["O", 0.6915, 0.8679, 0.653], ["Be", 0.0757, 0.878, 0.9463], ["O", 0.6099, 0.175, 0.8173], ["O", 0.057, 0.113, 0.8255], ["O", 0.4672, 0.0796, 0.8687], ["O", 0.238, 0.5928, 0.7838], ["O", 0.4039, 0.743, 0.653], ["Be", 0.2735, 0.1235, 0.688], ["O", 0.595, 0.6195, 0.7339], ["O", 0.168, 0.337, 0.6528], ["O", 0.2831, 0.4252, 0.8614], ["Be", 0.8261, 0.8814, 0.6661], ["O", 0.536, 0.7872, 0.6978], ["Be", 0.3178, 0.7405, 0.8334], ["O", 0.0276, 0.0028, 0.8837], ["Be", 0.3273, 0.2156, 0.7519], ["Be", 0.157, 0.8706, 0.8171], ["O", 0.8181, 0.7958, 0.6954], ["O", 0.1134, 0.9705, 0.6956], ["O", 0.3289, 0.2161, 0.9621], ["O", 0.8113, 0.1636, 0.9615], ["Be", 0.2135, 0.4916, 0.7139], ["O", 0.6352, 0.1517, 0.9128], ["O", 0.5308, 0.3329, 0.9145], ["O", 0.1755, 0.1709, 0.7446], ["O", 0.8634, 0.2018, 0.6582], ["O", 0.1517, 0.3238, 0.7926], ["Be", 0.1799, 0.4434, 0.7685], ["Be", 0.0219, 0.3335, 0.6709], ["Be", 0.6376, 0.1275, 0.7867], ["Be", 0.5738, 0.086, 0.8448], ["O", 0.3731, 0.1521, 0.776], ["O", 0.8959, 0.0717, 0.9263], ["Be", 0.7201, 0.1462, 0.6724], ["Be", 0.8343, 0.6586, 0.6845], ["Be", 0.4353, 0.5301, 0.8716], ["Be", 0.5358, 0.2807, 0.7709], ["O", 0.9142, 0.1525, 0.8718], ["Be", 0.9786, 0.3078, 0.8839], ["Be", 0.4064, 0.6771, 0.6814], ["Be", 0.3612, 0.3289, 0.8564], ["O", 0.3448, 0.2889, 0.8203], ["Be", 0.5008, 0.3267, 0.9475], ["O", 0.3256, 0.5255, 0.689], ["O", 0.285, 0.2763, 0.6973], ["O", 0.5145, 0.4528, 0.8644], ["O", 0.7522, 0.8835, 0.8867], ["Be", 0.5911, 0.4806, 0.7264], ["O", 0.0272, 0.8697, 0.8033], ["Be", 0.1736, 0.6912, 0.9497], ["O", 0.1867, 0.2178, 0.9159], ["Be", 0.5413, 0.8601, 0.7303], ["O", 0.2939, 0.1721, 0.8714], ["O", 0.5704, 0.0286, 0.6584], ["Be", 0.0379, 0.4942, 0.9279], ["Be", 0.6368, 0.287, 0.9036], ["Be", 0.3741, 0.9651, 0.7128], ["O", 0.9788, 0.6831, 0.6952], ["Be", 0.5329, 0.1631, 0.6777], ["Be", 0.9286, 0.3695, 0.8332], ["O", 0.6977, 0.6381, 0.9125], ["O", 0.1428, 0.8489, 0.6538], ["O", 0.6294, 0.2154, 0.7598], ["O", 0.4649, 0.4473, 0.6556], ["Si", 0.0748, 0.7423, 0.8929], ["Be", 0.1648, 0.1326, 0.8896], ["O", 0.604, 0.2735, 0.9623], ["O", 0.4004, 0.1033, 0.6974], ["O", 0.9323, 0.0891, 0.7683], ["Si", 0.41, 0.6633, 0.7877], ["Be", 0.7722, 0.0122, 0.949], ["O", 0.5126, 0.9986, 0.9598], ["O", 0.4519, 0.8686, 0.908], ["Be", 0.8465, 0.5028, 0.8613], ["O", 0.9851, 0.8921, 0.7465], ["O", 0.5946, 0.3895, 0.7983], ["Be", 0.605, 0.4447, 0.8899], ["O", 0.4977, 0.6694, 0.8875], ["Be", 0.0245, 0.8179, 0.7702], ["Be", 0.4337, 0.4918, 0.7514], ["Be", 0.6123, 0.1479, 0.9466], ["Be", 0.7394, 0.363, 0.7052], ["O", 0.4705, 0.3646, 0.7461], ["O", 0.5007, 0.9744, 0.7291], ["O", 0.7588, 0.5939, 0.6547], ["O", 0.4542, 0.7587, 0.8167], ["O", 0.0044, 0.3631, 0.761], ["O", 0.0362, 0.4162, 0.8587], ["Be", 0.6812, 0.3409, 0.8168], ["O", 0.6036, 0.2985, 0.6555], ["Be", 0.6477, 0.7318, 0.8978], ["O", 0.8875, 0.4225, 0.7116], ["Be", 0.5573, 0.8701, 0.6654], ["Be", 0.9997, 0.5468, 0.6922], ["O", 0.6695, 0.4583, 0.7016], ["Be", 0.1999, 0.5039, 0.8611], ["O", 0.8082, 0.6634, 0.9591], ["Be", 0.6328, 0.7492, 0.7569], ["O", 0.9075, 0.2361, 0.8149], ["Be", 0.6249, 0.4467, 0.667], ["Si", 0.308, 0.0366, 0.8637], ["O", 0.0715, 0.0093, 0.9596], ["O", 0.0985, 0.2603, 0.9633], ["Be", 0.601, 0.13, 0.7312], ["Be", 0.1115, 0.975, 0.6607], ["O", 0.6855, 0.8633, 0.9587], ["Be", 0.6876, 0.9048, 0.8052], ["O", 0.6166, 0.9926, 0.8608], ["O", 0.9653, 0.6511, 0.8686], ["Si", 0.9843, 0.2415, 0.7838], ["O", 0.2393, 0.8294, 0.7104], ["O", 0.0499, 0.5334, 0.9605], ["Be", 0.5467, 0.0166, 0.8923], ["O", 0.998, 0.7957, 0.9177], ["O", 0.8291, 0.4263, 0.8308], ["O", 0.0988, 0.73, 0.763], ["Si", 0.175, 0.1777, 0.9491], ["O", 0.7308, 0.4153, 0.8835], ["Be", 0.767, 0.9657, 0.7649], ["O", 0.2761, 0.018, 0.8283], ["O", 0.1316, 0.5692, 0.7201], ["Be", 0.1295, 0.8223, 0.6876], ["Be", 0.4789, 0.424, 0.8048], ["Si", 0.9028, 0.0248, 0.8933], ["O", 0.2536, 0.1226, 0.6532], ["O", 0.7206, 0.8173, 0.7843], ["O", 0.6674, 0.1997, 0.6999], ["Si", 0.3119, 0.3886, 0.6718], ["O", 0.2864, 0.6694, 0.8636], ["O", 0.0247, 0.4818, 0.6611], ["O", 0.477, 0.7421, 0.7574], ["O", 0.7055, 0.8925, 0.7346], ["Be", 0.1847, 0.2849, 0.7224], ["Be", 0.9236, 0.1227, 0.8365], ["Be", 0.4069, 0.7408, 0.8874], ["O", 0.156, 0.8194, 0.9612], ["Be", 0.0365, 0.0471, 0.7532], ["Be", 0.3437, 0.1508, 0.808], ["O", 0.3287, 0.7205, 0.9582], ["O", 0.9661, 0.9587, 0.6509], ["O", 0.6801, 0.0166, 0.785], ["O", 0.2743, 0.4444, 0.7416], ["Be", 0.7088, 0.9319, 0.8581], ["O", 0.1217, 0.6507, 0.914], ["Be", 0.1509, 0.7107, 0.7316], ["O", 0.5277, 0.4803, 0.9604], ["O", 0.0731, 0.3293, 0.7062], ["O", 0.4469, 0.5335, 0.7876], ["Be", 0.953, 0.2299, 0.9408]]}, "definitions": "The barrier for holes is the channel's valence edge less the insulator's, and that for electrons is the insulator's conduction edge less the channel's. By our own rule, the glass's valence edge passes over one filled level for every 20 anions, which in oxides usually puts it 0.2 to 0.7 eV under the highest, and with nitrogen can put it further. Its conduction edge passes over up to as many empty levels that are spread over fewer than ten atoms.", "run_times": ["r²SCAN and HSE06 on the channel's crystal (4 atoms): 11 s on 16 vCPUs (Intel Xeon).", "melt, quench and vibrations of the glass with PET-MAD, 6 runs (145 atoms): 2,583 to 5,007 s each on 4 vCPUs (AMD EPYC).", "r²SCAN relaxation of the glass in the DFT code, 6 runs (145 atoms): 66 to 202 s each on 16 vCPUs (AMD EPYC).", "levels of the glass in the DFT code, once with HSE06 and twice with dielectric-dependent PBE0, 6 runs (145 atoms): 202 to 421 s each on 16 vCPUs (AMD EPYC, Intel Xeon).", "melt and quench of the insulator on the channel with PET-MAD, 10 runs (330 atoms): 1,390 to 1,966 s each on 16 vCPUs (AMD EPYC).", "r²SCAN relaxation of the stack in the DFT code, 10 runs (420 atoms): 330 to 718 s each on 16 vCPUs (AMD EPYC, Intel Xeon)."]}